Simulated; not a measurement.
{"material": "amorphous Ge₀.₉In₀.₁O₁.₉₅ on InGaP₂", "family": "amorphous insulators on silicon, germanium and other cubic channels", "design": {"channel": "InGaP2", "host": "Ge", "guest": "In", "share": 0.1, "nitrogen": 0}, "what": "one periodic stack of amorphous Ge₀.₉In₀.₁O₁.₉₅ and InGaP₂(001), with two interfaces", "formula": "Ga24In28Ge41O100P40", "method": "A stack is periodic, with two abrupt interfaces on InGaP₂(001), and has no native oxide, interlayer, hydrogen or fixed charge. Both of the channel's faces end in Ga and In. The insulator has just enough extra anions to take the electrons of the faces' cut bonds. The channel is an unstrained, ordered cell of eight atoms, and not a random alloy. The insulator was melted and quenched between the faces by the learned potential PET-MAD, with every mass set to 25 u, under restraints that keep the channel whole, its back bonds free of anions, the anions apart and the film unpolarised. Then r²SCAN relaxed it for up to about eight steps at one k-point, with the channel's inner planes held, and lined up the two sides by the potentials at their atoms. The insulator's edges are medians over 6 cells of the glass alone, which PET-MAD quenched and r²SCAN relaxed. They are from PBE0 with 1/ε∞ of exact exchange, in one snapshot of PET-MAD's zero-point and 300 K vibrations. The channel's edges are HSE06's at r²SCAN's lattice, with the valence edge raised as spin–orbit coupling raises r²SCAN's. The code is our DFT code, but for the channel's lattice and spin–orbit shift and the glass's ε∞, which are VASP's.", "check_against_measurements": {"summary": "This method failed its check, against internal photoemission from one group on 12 channels and photoemission from seven groups on silicon. Between channels, a change in the insulator's conduction edge over the channel's valence edge was 0.68 eV off (root mean square), where 0.5 was allowed and predicting no change gives 0.70. A change of insulator was 0.69 eV off for electrons, against 0.64, and 0.87 for holes, against 0.92. Without silica, both were about twice as far off as predicting no change. Against internal photoemission, the conduction edges of insulators other than silica lay 0.5 eV too low on silicon, on average, and 0.5 eV too high on germanium. Barriers for holes were 0.7 eV too high on average, and Al₂O₃'s and HfO₂'s on silicon 0.9 to 2.3 eV too high. Nine of the alloy channels weren't compared, SiGe among them. The channel's gap, which the barrier for electrons subtracts, is unchecked, as are the density, the permittivity and the bonds.", "properties": {}}, "caveats": ["The potential feels no long-range field, and it sets where the ions near the interface end up, and so the interface's dipole. Melting eight pairs again in r²SCAN moved their mean barriers by up to 0.7 eV, and the standard errors leave that out.", "A stack has a gap if r²SCAN gives it over 0.3 eV at its one k-point. The others are averaged in, and the mean is unsound if they are the majority.", "By our own rule, a cell is partly crystallised if its cations' strongest Bragg peak is over half a perfect crystal's. Glassy ones have 0.15 to 0.4 of it, and some lie between.", "The hybrid's gaps of these glasses can miss those of real films by about 2 eV either way. Silica's is 9.9 eV against a measured 8.9 (Afanas'ev and Stesmans, 2000)."], "this_stack": {"electron_barrier_ev": 0.568, "hole_barrier_ev": 3.961, "r2scan_gap_at_one_k_point_ev": 1.547}, "mean_of_all_stacks": {"electron_barrier_ev": 0.846, "hole_barrier_ev": 3.683, "percent_with_a_gap": 70.0}, "partly_crystallised": false, "strongest_bragg_peak_of_the_cations": 0.18, "mean_atom_of_the_channel_faces": {"bonds_to_insulator_anions": 2.25, "bonds_to_insulator_cations": 0.125, "bonds_along_the_face": 0.0, "share_with_under_four_bonds": 0.0}, "largest_force_left_ev_angstrom": 0.204, "quench_ps": 14.1, "structure_from_learned_potential": {"lattice_angstrom": [[11.355, 0.0, 0.0], [0.0, 11.355, 0.0], [0.0, 0.0, 33.148]], "sites_fractional": [["Ga", 0.9767, 0.9986, 0.4238], ["In", 0.296, 0.2738, 0.4494], ["Ga", 0.0149, 0.5171, 0.4253], ["In", 0.2606, 0.7573, 0.4281], ["Ga", 0.5007, 0.0076, 0.4252], ["In", 0.7693, 0.2851, 0.4298], ["Ga", 0.5136, 0.5041, 0.4229], ["In", 0.7577, 0.759, 0.4224], ["P", 0.1249, 0.3647, 0.3931], ["P", 0.3835, 0.1426, 0.3894], ["P", 0.1177, 0.8816, 0.3872], ["P", 0.3912, 0.6312, 0.3829], ["P", 0.6203, 0.3758, 0.3814], ["P", 0.8771, 0.138, 0.3844], ["P", 0.613, 0.8771, 0.3842], ["P", 0.8953, 0.6324, 0.3815], ["Ga", 0.0072, 0.2552, 0.3444], ["In", 0.2545, 0.0089, 0.3448], ["Ga", 0.008, 0.7572, 0.3415], ["In", 0.2489, 0.4967, 0.3454], ["Ga", 0.5009, 0.2518, 0.3424], ["In", 0.7494, 0.0039, 0.3421], ["Ga", 0.5009, 0.7517, 0.3409], ["In", 0.7554, 0.5052, 0.3414], ["P", 0.1144, 0.125, 0.2997], ["P", 0.3856, 0.375, 0.2997], ["P", 0.1144, 0.625, 0.2997], ["P", 0.3856, 0.875, 0.2997], ["P", 0.6144, 0.125, 0.2997], ["P", 0.8856, 0.375, 0.2997], ["P", 0.6144, 0.625, 0.2997], ["P", 0.8856, 0.875, 0.2997], ["Ga", 0.0, 0.0, 0.2569], ["In", 0.25, 0.25, 0.2569], ["Ga", 0.0, 0.5, 0.2569], ["In", 0.25, 0.75, 0.2569], ["Ga", 0.5, 0.0, 0.2569], ["In", 0.75, 0.25, 0.2569], ["Ga", 0.5, 0.5, 0.2569], ["In", 0.75, 0.75, 0.2569], ["P", 0.1144, 0.375, 0.2141], ["P", 0.3856, 0.125, 0.2141], ["P", 0.1144, 0.875, 0.2141], ["P", 0.3856, 0.625, 0.2141], ["P", 0.6144, 0.375, 0.2141], ["P", 0.8856, 0.125, 0.2141], ["P", 0.6144, 0.875, 0.2141], ["P", 0.8856, 0.625, 0.2141], ["Ga", 0.0, 0.25, 0.1713], ["In", 0.25, 0.0, 0.1713], ["Ga", 0.0, 0.75, 0.1713], ["In", 0.25, 0.5, 0.1713], ["Ga", 0.5, 0.25, 0.1713], ["In", 0.75, 0.0, 0.1713], ["Ga", 0.5, 0.75, 0.1713], ["In", 0.75, 0.5, 0.1713], ["P", 0.1144, 0.125, 0.1285], ["P", 0.3856, 0.375, 0.1285], ["P", 0.1144, 0.625, 0.1285], ["P", 0.3856, 0.875, 0.1285], ["P", 0.6144, 0.125, 0.1285], ["P", 0.8856, 0.375, 0.1285], ["P", 0.6144, 0.625, 0.1285], ["P", 0.8856, 0.875, 0.1285], ["Ga", 0.0028, 0.9961, 0.0864], ["In", 0.2556, 0.2486, 0.0845], ["Ga", 0.9981, 0.4994, 0.0845], ["In", 0.2588, 0.7374, 0.0844], ["Ga", 0.5117, 0.9912, 0.0879], ["In", 0.7591, 0.245, 0.0834], ["Ga", 0.4998, 0.4958, 0.0845], ["In", 0.753, 0.7489, 0.0832], ["P", 0.1212, 0.3819, 0.0434], ["P", 0.4053, 0.1157, 0.0465], ["P", 0.1208, 0.8706, 0.0444], ["P", 0.3846, 0.6094, 0.0383], ["P", 0.6228, 0.3786, 0.0422], ["P", 0.9006, 0.1166, 0.041], ["P", 0.623, 0.8822, 0.0409], ["P", 0.8782, 0.6161, 0.0376], ["Ga", 0.0453, 0.2323, 0.0024], ["In", 0.2731, 0.9847, 0.0061], ["Ga", 0.0142, 0.737, 0.0039], ["In", 0.2427, 0.49, 0.9881], ["Ga", 0.5355, 0.2258, 0.0047], ["In", 0.7611, 0.0071, 0.9936], ["Ga", 0.5095, 0.744, 0.0018], ["In", 0.7111, 0.5245, 0.9899], ["O", 0.1243, 0.7371, 0.7262], ["O", 0.8189, 0.1368, 0.5932], ["O", 0.1395, 0.7886, 0.5959], ["O", 0.7918, 0.1035, 0.7619], ["O", 0.2068, 0.3681, 0.5021], ["O", 0.9755, 0.194, 0.8002], ["O", 0.0549, 0.9309, 0.7847], ["O", 0.9597, 0.2182, 0.957], ["O", 0.009, 0.7975, 0.9503], ["O", 0.043, 0.0887, 0.6337], ["O", 0.7236, 0.5409, 0.6158], ["Ge", 0.1363, 0.3991, 0.6407], ["Ge", 0.6661, 0.1146, 0.5891], ["O", 0.7725, 0.7272, 0.8188], ["O", 0.1832, 0.9583, 0.6785], ["Ge", 0.9009, 0.8269, 0.501], ["O", 0.3259, 0.2282, 0.8965], ["Ge", 0.2703, 0.2043, 0.9479], ["O", 0.3867, 0.3681, 0.7677], ["O", 0.2226, 0.8261, 0.9178], ["O", 0.201, 0.3427, 0.9537], ["O", 0.8756, 0.3118, 0.7271], ["O", 0.7562, 0.5088, 0.5306], ["O", 0.4213, 0.5674, 0.6309], ["O", 0.1257, 0.3921, 0.5872], ["Ge", 0.9633, 0.2798, 0.9093], ["O", 0.4644, 0.4548, 0.9136], ["Ge", 0.2322, 0.8411, 0.7111], ["Ge", 0.6956, 0.5426, 0.7322], ["O", 0.2602, 0.5754, 0.9271], ["O", 0.0465, 0.4971, 0.7332], ["O", 0.6294, 0.9645, 0.5856], ["Ge", 0.4544, 0.3017, 0.9108], ["Ge", 0.8504, 0.5983, 0.8081], ["O", 0.6651, 0.1648, 0.9715], ["O", 0.2185, 0.1059, 0.4988], ["O", 0.3835, 0.5442, 0.7136], ["O", 0.9476, 0.6629, 0.6219], ["O", 0.4891, 0.7654, 0.8062], ["O", 0.7116, 0.7393, 0.5728], ["In", 0.9199, 0.8481, 0.8106], ["Ge", 0.3243, 0.6037, 0.6702], ["O", 0.6605, 0.3112, 0.4779], ["O", 0.6047, 0.0809, 0.4596], ["O", 0.987, 0.4044, 0.6553], ["O", 0.6242, 0.672, 0.7324], ["O", 0.6122, 0.1838, 0.546], ["O", 0.2129, 0.0964, 0.8162], ["O", 0.8182, 0.8344, 0.7509], ["O", 0.8892, 0.8785, 0.4479], ["Ge", 0.1005, 0.6199, 0.7587], ["O", 0.5867, 0.2417, 0.8963], ["Ge", 0.3381, 0.1065, 0.5334], ["Ge", 0.6816, 0.5898, 0.5674], ["O", 0.4185, 0.2133, 0.4977], ["O", 0.2268, 0.5744, 0.7836], ["O", 0.8182, 0.6935, 0.4781], ["Ge", 0.357, 0.8983, 0.9262], ["O", 0.4424, 0.9121, 0.883], ["O", 0.5864, 0.9664, 0.7623], ["Ge", 0.4066, 0.6065, 0.5808], ["O", 0.319, 0.039, 0.9457], ["In", 0.2533, 0.1226, 0.6314], ["Ge", 0.6694, 0.0573, 0.733], ["Ge", 0.2014, 0.9509, 0.7971], ["O", 0.8696, 0.4506, 0.4535], ["O", 0.2582, 0.8474, 0.8312], ["In", 0.6387, 0.8003, 0.7763], ["Ge", 0.4539, 0.4092, 0.7219], ["Ge", 0.9481, 0.0583, 0.5915], ["O", 0.7852, 0.9022, 0.9451], ["O", 0.0359, 0.9095, 0.5101], ["O", 0.4025, 0.8452, 0.9741], ["O", 0.614, 0.1984, 0.6291], ["O", 0.3785, 0.7583, 0.5802], ["Ge", 0.1469, 0.6967, 0.9293], ["Ge", 0.257, 0.8539, 0.5709], ["In", 0.276, 0.5423, 0.4862], ["Ge", 0.5769, 0.1925, 0.4951], ["O", 0.7543, 0.7557, 0.667], ["O", 0.3073, 0.5134, 0.5524], ["Ge", 0.0385, 0.0145, 0.6813], ["O", 0.1907, 0.538, 0.6559], ["O", 0.7262, 0.403, 0.9451], ["Ge", 0.2389, 0.3638, 0.5537], ["Ge", 0.0708, 0.0585, 0.5062], ["O", 0.5341, 0.5647, 0.556], ["Ge", 0.6605, 0.8648, 0.5467], ["O", 0.8375, 0.6617, 0.9168], ["O", 0.2661, 0.0088, 0.5804], ["O", 0.8183, 0.5356, 0.6918], ["O", 0.881, 0.508, 0.8485], ["Ge", 0.9879, 0.772, 0.5864], ["O", 0.4107, 0.0823, 0.6559], ["Ge", 0.8134, 0.6314, 0.6451], ["Ge", 0.5122, 0.1881, 0.6689], ["O", 0.9227, 0.8741, 0.8718], ["Ge", 0.9189, 0.1816, 0.7521], ["O", 0.1602, 0.3417, 0.804], ["O", 0.7832, 0.9152, 0.5195], ["O", 0.7953, 0.5076, 0.7709], ["O", 0.1777, 0.1416, 0.9876], ["Ge", 0.8816, 0.8162, 0.9178], ["O", 0.0657, 0.6445, 0.8875], ["O", 0.8223, 0.2292, 0.8945], ["O", 0.3071, 0.2288, 0.5696], ["O", 0.2844, 0.921, 0.7523], ["O", 0.6063, 0.6566, 0.9722], ["O", 0.9562, 0.8872, 0.6806], ["O", 0.4093, 0.6853, 0.8784], ["O", 0.5886, 0.1751, 0.7145], ["Ge", 0.4029, 0.8061, 0.845], ["Ge", 0.3632, 0.5453, 0.8885], ["Ge", 0.9391, 0.4314, 0.7039], ["O", 0.95, 0.7207, 0.5386], ["O", 0.988, 0.6657, 0.7929], ["O", 0.0095, 0.1114, 0.4622], ["O", 0.4255, 0.2597, 0.964], ["O", 0.128, 0.6395, 0.98], ["O", 0.6076, 0.4205, 0.7275], ["O", 0.9179, 0.908, 0.5944], ["O", 0.0225, 0.116, 0.7195], ["O", 0.3923, 0.4364, 0.4525], ["Ge", 0.8139, 0.8636, 0.6992], ["O", 0.0319, 0.121, 0.5528], ["Ge", 0.2801, 0.4349, 0.7987], ["O", 0.6427, 0.5772, 0.4491], ["Ge", 0.4098, 0.8519, 0.4995], ["O", 0.4396, 0.3235, 0.6786], ["Ge", 0.7091, 0.2609, 0.9288], ["O", 0.3392, 0.4563, 0.8465], ["O", 0.0733, 0.2244, 0.8768], ["Ge", 0.1103, 0.2098, 0.8252], ["O", 0.3651, 0.6998, 0.4783], ["O", 0.4425, 0.9964, 0.526], ["O", 0.7319, 0.9901, 0.6893], ["O", 0.9752, 0.4325, 0.919], ["Ge", 0.936, 0.5611, 0.8945], ["O", 0.2045, 0.2756, 0.6585], ["O", 0.1346, 0.6046, 0.4511], ["O", 0.3195, 0.7572, 0.678], ["O", 0.2599, 0.8542, 0.5187], ["O", 0.5559, 0.8069, 0.5127], ["Ge", 0.7666, 0.5436, 0.4796], ["O", 0.3912, 0.9069, 0.4493]]}, "structure_after_r2scan": {"lattice_angstrom": [[11.355, 0.0, 0.0], [0.0, 11.355, 0.0], [0.0, 0.0, 33.148]], "sites_fractional": [["Ga", 0.9683, 0.9995, 0.4252], ["In", 0.2903, 0.2747, 0.4474], ["Ga", 0.0093, 0.5161, 0.4262], ["In", 0.2532, 0.7546, 0.4285], ["Ga", 0.4935, 0.0023, 0.4273], ["In", 0.7638, 0.2819, 0.433], ["Ga", 0.5075, 0.5034, 0.4229], ["In", 0.7549, 0.7581, 0.4226], ["P", 0.1196, 0.3628, 0.3938], ["P", 0.3829, 0.1407, 0.39], ["P", 0.1119, 0.8826, 0.3886], ["P", 0.387, 0.6317, 0.3832], ["P", 0.6174, 0.3723, 0.3831], ["P", 0.8715, 0.1386, 0.3852], ["P", 0.608, 0.8756, 0.3853], ["P", 0.8918, 0.6314, 0.382], ["Ga", 0.004, 0.2526, 0.3443], ["In", 0.2524, 0.0066, 0.3454], ["Ga", 0.0063, 0.7564, 0.3418], ["In", 0.2462, 0.4945, 0.3456], ["Ga", 0.5002, 0.25, 0.3424], ["In", 0.7463, 0.0011, 0.3426], ["Ga", 0.4993, 0.7501, 0.3408], ["In", 0.7519, 0.5015, 0.342], ["P", 0.1144, 0.125, 0.2997], ["P", 0.3856, 0.375, 0.2997], ["P", 0.1144, 0.625, 0.2997], ["P", 0.3856, 0.875, 0.2997], ["P", 0.6144, 0.125, 0.2997], ["P", 0.8856, 0.375, 0.2997], ["P", 0.6144, 0.625, 0.2997], ["P", 0.8856, 0.875, 0.2997], ["Ga", 0.0, 0.0, 0.2569], ["In", 0.25, 0.25, 0.2569], ["Ga", 0.0, 0.5, 0.2569], ["In", 0.25, 0.75, 0.2569], ["Ga", 0.5, 0.0, 0.2569], ["In", 0.75, 0.25, 0.2569], ["Ga", 0.5, 0.5, 0.2569], ["In", 0.75, 0.75, 0.2569], ["P", 0.1144, 0.375, 0.2141], ["P", 0.3856, 0.125, 0.2141], ["P", 0.1144, 0.875, 0.2141], ["P", 0.3856, 0.625, 0.2141], ["P", 0.6144, 0.375, 0.2141], ["P", 0.8856, 0.125, 0.2141], ["P", 0.6144, 0.875, 0.2141], ["P", 0.8856, 0.625, 0.2141], ["Ga", 0.0, 0.25, 0.1713], ["In", 0.25, 0.0, 0.1713], ["Ga", 0.0, 0.75, 0.1713], ["In", 0.25, 0.5, 0.1713], ["Ga", 0.5, 0.25, 0.1713], ["In", 0.75, 0.0, 0.1713], ["Ga", 0.5, 0.75, 0.1713], ["In", 0.75, 0.5, 0.1713], ["P", 0.1144, 0.125, 0.1285], ["P", 0.3856, 0.375, 0.1285], ["P", 0.1144, 0.625, 0.1285], ["P", 0.3856, 0.875, 0.1285], ["P", 0.6144, 0.125, 0.1285], ["P", 0.8856, 0.375, 0.1285], ["P", 0.6144, 0.625, 0.1285], ["P", 0.8856, 0.875, 0.1285], ["Ga", 0.0007, 0.9979, 0.0866], ["In", 0.2528, 0.2508, 0.0844], ["Ga", 0.9954, 0.5016, 0.0847], ["In", 0.2559, 0.7399, 0.0843], ["Ga", 0.5099, 0.9928, 0.0882], ["In", 0.7552, 0.2484, 0.0836], ["Ga", 0.4983, 0.4978, 0.0845], ["In", 0.7501, 0.75, 0.0835], ["P", 0.1155, 0.3826, 0.0434], ["P", 0.4044, 0.1186, 0.047], ["P", 0.1169, 0.8735, 0.0442], ["P", 0.3803, 0.6096, 0.0383], ["P", 0.6217, 0.3833, 0.0415], ["P", 0.8941, 0.1167, 0.041], ["P", 0.6167, 0.8812, 0.0409], ["P", 0.8722, 0.6153, 0.0377], ["Ga", 0.039, 0.2289, 0.0039], ["In", 0.2715, 0.9878, 0.007], ["Ga", 0.0075, 0.7381, 0.0055], ["In", 0.2374, 0.491, 0.9889], ["Ga", 0.5308, 0.2311, 0.0051], ["In", 0.7512, 0.007, 0.9946], ["Ga", 0.5018, 0.7445, 0.0014], ["In", 0.7073, 0.5305, 0.9877], ["O", 0.0865, 0.7304, 0.7282], ["O", 0.792, 0.1335, 0.6012], ["O", 0.1203, 0.7884, 0.5974], ["O", 0.782, 0.0903, 0.7464], ["O", 0.198, 0.3679, 0.5015], ["O", 0.9404, 0.1993, 0.7987], ["O", 0.0163, 0.9291, 0.7848], ["O", 0.9751, 0.2033, 0.9548], ["O", 0.9966, 0.7934, 0.9509], ["O", 0.022, 0.0889, 0.6355], ["O", 0.7106, 0.5368, 0.6163], ["Ge", 0.1089, 0.4083, 0.6375], ["Ge", 0.64, 0.1073, 0.5942], ["O", 0.7396, 0.7151, 0.8222], ["O", 0.1363, 0.9343, 0.6791], ["Ge", 0.8874, 0.8263, 0.5029], ["O", 0.3198, 0.2179, 0.897], ["Ge", 0.2646, 0.2087, 0.9489], ["O", 0.3786, 0.3821, 0.7744], ["O", 0.2081, 0.8214, 0.9173], ["O", 0.2022, 0.3508, 0.9503], ["O", 0.8502, 0.3115, 0.7234], ["O", 0.7392, 0.5073, 0.5311], ["O", 0.4026, 0.5673, 0.6337], ["O", 0.1015, 0.3958, 0.5842], ["Ge", 0.955, 0.2771, 0.9101], ["O", 0.451, 0.4503, 0.9039], ["Ge", 0.1965, 0.8316, 0.7134], ["Ge", 0.6707, 0.5408, 0.7343], ["O", 0.2583, 0.5847, 0.9284], ["O", 0.0216, 0.4903, 0.7335], ["O", 0.6114, 0.9567, 0.5883], ["Ge", 0.4457, 0.2979, 0.9093], ["Ge", 0.8205, 0.5879, 0.8115], ["O", 0.659, 0.1662, 0.9721], ["O", 0.1967, 0.1045, 0.501], ["O", 0.3458, 0.5317, 0.7145], ["O", 0.9279, 0.6719, 0.6264], ["O", 0.4375, 0.7957, 0.7975], ["O", 0.6973, 0.7357, 0.575], ["In", 0.8856, 0.8401, 0.8111], ["Ge", 0.2988, 0.601, 0.6712], ["O", 0.6518, 0.2974, 0.4811], ["O", 0.5923, 0.0662, 0.4655], ["O", 0.9599, 0.4163, 0.6528], ["O", 0.5931, 0.6663, 0.7381], ["O", 0.5888, 0.1795, 0.5512], ["O", 0.1775, 0.0928, 0.8154], ["O", 0.7905, 0.8152, 0.7526], ["O", 0.8841, 0.8768, 0.4498], ["Ge", 0.0691, 0.6124, 0.7609], ["O", 0.5784, 0.2368, 0.8953], ["Ge", 0.3196, 0.105, 0.5336], ["Ge", 0.666, 0.5869, 0.5682], ["O", 0.4045, 0.2072, 0.4988], ["O", 0.1975, 0.5711, 0.7849], ["O", 0.8094, 0.6928, 0.4794], ["Ge", 0.3405, 0.8953, 0.9266], ["O", 0.4202, 0.8885, 0.882], ["O", 0.6056, 0.978, 0.7873], ["Ge", 0.3891, 0.6064, 0.5834], ["O", 0.3014, 0.0364, 0.9451], ["In", 0.2195, 0.1306, 0.6285], ["Ge", 0.6325, 0.0483, 0.7426], ["Ge", 0.1629, 0.9477, 0.7975], ["O", 0.8616, 0.4493, 0.4555], ["O", 0.2165, 0.8464, 0.8328], ["In", 0.608, 0.7965, 0.7818], ["Ge", 0.4288, 0.4054, 0.7245], ["Ge", 0.9231, 0.0597, 0.594], ["O", 0.7713, 0.8985, 0.9465], ["O", 0.0183, 0.9118, 0.5158], ["O", 0.3932, 0.846, 0.9741], ["O", 0.5805, 0.1743, 0.6369], ["O", 0.3576, 0.7572, 0.5838], ["Ge", 0.1331, 0.6941, 0.9309], ["Ge", 0.2369, 0.852, 0.5715], ["In", 0.2708, 0.5395, 0.4862], ["Ge", 0.564, 0.1828, 0.4987], ["O", 0.7212, 0.75, 0.6684], ["O", 0.293, 0.5121, 0.5541], ["Ge", 0.0068, 0.0155, 0.6835], ["O", 0.165, 0.5463, 0.6524], ["O", 0.7056, 0.4037, 0.9438], ["Ge", 0.2211, 0.3651, 0.5534], ["Ge", 0.0488, 0.0611, 0.5095], ["O", 0.5171, 0.5635, 0.5591], ["Ge", 0.6458, 0.8611, 0.5486], ["O", 0.8238, 0.6528, 0.9218], ["O", 0.2418, 0.0075, 0.5804], ["O", 0.7952, 0.5399, 0.6941], ["O", 0.861, 0.5018, 0.852], ["Ge", 0.9689, 0.7743, 0.5884], ["O", 0.3619, 0.0764, 0.6603], ["Ge", 0.7914, 0.6331, 0.6462], ["Ge", 0.4727, 0.1698, 0.6754], ["O", 0.9002, 0.8564, 0.8722], ["Ge", 0.8992, 0.1843, 0.7487], ["O", 0.1391, 0.3274, 0.7927], ["O", 0.7667, 0.9122, 0.5209], ["O", 0.7644, 0.4977, 0.774], ["O", 0.1845, 0.1541, 0.9924], ["Ge", 0.8654, 0.8089, 0.9202], ["O", 0.0528, 0.6332, 0.8901], ["O", 0.8143, 0.2237, 0.8969], ["O", 0.2858, 0.2286, 0.5701], ["O", 0.2459, 0.9194, 0.7529], ["O", 0.5986, 0.66, 0.9708], ["O", 0.8877, 0.9235, 0.6799], ["O", 0.3821, 0.6553, 0.8594], ["O", 0.5349, 0.1529, 0.724], ["Ge", 0.363, 0.7997, 0.8418], ["Ge", 0.3333, 0.5344, 0.8855], ["Ge", 0.9145, 0.4334, 0.7022], ["O", 0.9327, 0.7197, 0.5412], ["O", 0.9566, 0.6564, 0.795], ["O", 0.986, 0.1112, 0.4654], ["O", 0.4215, 0.2641, 0.9635], ["O", 0.1202, 0.6393, 0.9817], ["O", 0.5834, 0.4209, 0.7234], ["O", 0.8968, 0.9092, 0.5957], ["O", 0.0158, 0.1245, 0.72], ["O", 0.3875, 0.4341, 0.4529], ["Ge", 0.7651, 0.859, 0.703], ["O", 0.003, 0.1271, 0.5551], ["Ge", 0.2504, 0.4307, 0.7996], ["O", 0.6354, 0.576, 0.4496], ["Ge", 0.3948, 0.8478, 0.5009], ["O", 0.4083, 0.3096, 0.6843], ["Ge", 0.6973, 0.2601, 0.9287], ["O", 0.2653, 0.4382, 0.8516], ["O", 0.0564, 0.2413, 0.8721], ["Ge", 0.0805, 0.2116, 0.8212], ["O", 0.3582, 0.6966, 0.479], ["O", 0.4215, 0.9914, 0.5288], ["O", 0.6389, 0.9461, 0.702], ["O", 0.9559, 0.4275, 0.9239], ["Ge", 0.921, 0.5546, 0.8977], ["O", 0.1781, 0.2861, 0.6557], ["O", 0.1292, 0.6029, 0.4514], ["O", 0.2939, 0.7515, 0.683], ["O", 0.2438, 0.8442, 0.5194], ["O", 0.5392, 0.8029, 0.516], ["Ge", 0.7579, 0.5438, 0.4803], ["O", 0.3794, 0.9051, 0.4508]]}, "definitions": "The barrier for holes is the channel's valence edge less the insulator's, and that for electrons is the insulator's conduction edge less the channel's. By our own rule, the glass's valence edge passes over one filled level for every 20 anions, which in oxides usually puts it 0.2 to 0.7 eV under the highest, and with nitrogen can put it further. Its conduction edge passes over up to as many empty levels that are spread over fewer than ten atoms.", "run_times": ["r²SCAN and HSE06 on the channel's crystal in our DFT code (8 atoms): 85 s on 16 vCPUs (Intel Xeon).", "melt, quench and vibrations of the glass with PET-MAD, 6 runs (115 atoms): 875 to 4,370 s each on 4 vCPUs (AMD EPYC, Intel Xeon).", "r²SCAN relaxation of the glass in our DFT code, 6 runs (115 atoms): 143 to 921 s each on 16 vCPUs (AMD EPYC, Intel Xeon).", "levels of the glass in our DFT code, once with HSE06 and twice with dielectric-dependent PBE0, 6 runs (115 atoms): 534 to 955 s each on 16 vCPUs (AMD EPYC, Intel Xeon).", "melt and quench of the insulator on the channel with PET-MAD, 10 runs (233 atoms): 832 to 1,341 s each on 16 vCPUs (AMD EPYC, Intel Xeon).", "r²SCAN relaxation of the stack in our DFT code, 10 runs (233 atoms): 201 to 411 s each on 16 vCPUs (AMD EPYC, Intel Xeon)."]}